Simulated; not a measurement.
{"formula": "Ag3SiSe4", "space_group": "Pmn2_1", "property": "relaxed structure and formation energy", "method": {"name": "r²SCAN+rVV10", "program": "dft"}, "notes": ["The hull is built from a list of measured and predicted phases of these elements, in the same method. Most of those were relaxed by a learned potential and then loosely by DFT, which in a few left the potential's cell as it was.", "In our tests the cohesive energies of 22 transition metals missed by 0.4 eV per atom on average, and a compound carries its elements' errors in proportion.", "The states at the Fermi level are averaged over about 0.1 eV.", "A label such as Ag1 counts that element's sites, in the structure's order.", "The formation energy is relative to fcc Ag, diamond Si and trigonal Se."], "caution": "Some of these results are doubtful; see the notes after them.", "values": {"formation_energy_eV_per_atom": -0.238, "energy_above_hull_meV_per_atom": 43, "cohesive_energy_eV_per_atom": 3.38, "band_gap_eV": 0.0, "states_at_fermi_level_per_eV_per_atom": 0.58, "unenhanced_sommerfeld_coefficient_mJ_per_K2_per_mol_of_atoms": 1.36, "density_g_per_cm3": 5.84, "volume_Å3_per_atom": 23.71, "magnetic_order": "none", "dimensions_of_bonding": 3, "is_polar": true, "nearest_neighbours_Å": {"Si–Se": 2.27, "Ag–Se": 2.55}, "neighbours": {"Ag1": "4 Se (1 at 2.60, 2 at 2.61 and 1 at 2.88 Å) and 2 Ag at 3.00 Å [AgSe₄, with angles of 84, 99, 110 and 124°]", "Ag2": "4 Se at 2.55 to 2.81 Å and 2 Ag at 3.00 and 3.21 Å [AgSe₄, with angles of 90 to 143°]", "Si": "4 Se (2 at 2.27, 1 at 2.29 and 1 at 2.30 Å) [SiSe₄ tetrahedron, angles 103 to 116°]", "Se1": "1 Si at 2.30 Å and 3 Ag (2 at 2.55 and 1 at 2.88 Å)", "Se2": "1 Si at 2.29 Å and 3 Ag (1 at 2.60 and 2 at 2.70 Å)", "Se3": "1 Si at 2.27 Å and 3 Ag (1 at 2.59, 1 at 2.61 and 1 at 2.81 Å)"}, "shortest_distances_of_other_pairs_Å": {"Ag–Si": 3.8}, "lowest_mixture_of_other_formulas": [{"formula": "Ag8SiSe6", "space_group": "Pmn2_1", "share_of_atoms": 0.625, "formation_energy_eV_per_atom": -0.23, "structure_is_from": "Alexandria"}, {"formula": "SiSe2", "space_group": "P2_1/c", "share_of_atoms": 0.25, "formation_energy_eV_per_atom": -0.504, "structure_is_by_analogy": true}, {"formula": "AgSe2", "space_group": "Pa-3", "share_of_atoms": 0.125, "formation_energy_eV_per_atom": -0.088, "structure_is_by_analogy": true}], "energy_above_that_mixture_meV_per_atom": 43}, "structure": {"cell": {"a": 7.83, "b": 7.346, "c": 6.595}, "sites": [["Ag", "2a", 0, 0.1689, 0], ["Ag", "4b", 0.2052, 0.2658, 0.3695], ["Si", "2a", 0, 0.7979, 0.4066], ["Se", "2a", 0, 0.0702, 0.5773], ["Se", "2a", 0, 0.8188, 0.0601], ["Se", "4b", 0.2273, 0.6273, 0.5042]], "relaxed_in": "r²SCAN+rVV10", "before_relaxation": {"source": "a calculated one from the Alexandria database", "space_group": "Pmn2_1", "cell": {"a": 8.13, "b": 7.24, "c": 6.991}, "sites": [["Ag", "2a", 0, 0.1391, 0], ["Ag", "4b", 0.2426, 0.3213, 0.4865], ["Si", "2a", 0, 0.819, 0.5034], ["Se", "2a", 0, 0.1182, 0.6209], ["Se", "2a", 0, 0.8137, 0.1723], ["Se", "4b", 0.234, 0.6705, 0.6098]]}}, "notes_on_the_results": {"notes": ["DFT reaches this structure both by itself and after a learned potential has taken the relaxation's first steps. No distortion of lower symmetry was looked for, except any that an order of spins or orbitals brings, so the crystal may be unstable against one.", "The crystal's relaxation moved far from the starting structure.", "Through its 4 Se, each Ag shares corners with 8 Ag (Ag–Se–Ag 71 to 126°) and 4 Si. Through its 4 Se, Si shares corners with 12 Ag.", "The SiSe₂ in the mixture lies 15 meV per atom below a measured form, which is in space group Ibam (COD 2107125).", "Another structure of this formula, one from Alexandria in space group I-42m, lies 12 meV per atom above the crystal.", "No lower state came from starting with parallel or opposed spins."], "on_the_method": {"known_error": "On compounds with a large volume per atom in our tests, it missed measured formation enthalpies by 0.06 eV per atom and volumes by 1.7% on average. Its competing phases and elements may have used any of our builds. Put on one zero, their energies agreed within 0.13 meV per atom in nine of ten, but about one magnetic run in fifty ended in another state."}}, "run_times": {"relaxation_and_ground_state": ["The learned potential PET-MAD, first guess at the structure, which DFT may not use (16 atoms): 13 s on 4 vCPUs (AMD EPYC).", "r²SCAN+rVV10 single point, 3 runs (16 atoms): from 33 s (96 k-points, light settings) to 46 s (36 k-points, spin-polarised) on 4 vCPUs (AMD EPYC), summing to 2.1 min.", "r²SCAN+rVV10 single point, 10 runs (16 atoms): from 17 s to 31 s (both of those: 96 k-points, spin-polarised, light settings) on 16 vCPUs (AMD EPYC), summing to 3.8 min.", "r²SCAN+rVV10 relaxation, 3 runs (16 atoms): from 14 s (36 k-points, 5 steps) to 51 s (96 k-points, 11 steps) on 16 vCPUs (AMD EPYC), summing to 1.7 min.", "r²SCAN+rVV10 single point with band energies (16 atoms, 120 k-points, bands at 138 k-points): 41 s on 16 vCPUs (AMD EPYC).", "Together these used 1.8 vCPU-hours."]}}